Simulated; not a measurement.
{"formula": "SrPt3Al2", "space_group": "P6/mmm", "property": "Seebeck coefficient against doping and temperature", "of": {"carriers": "electrons"}, "method": {"name": "Boltzmann equation at a constant relaxation time, on HSE06's bands with spin–orbit coupling, as our own script fitted them to its levels and r²SCAN's", "program": "The DFT code and BoltzTraP2 26.3.1", "known_error": "In our tests on five undoped semimetals at 300 K, it had the wrong sign in two, and missed the measured coefficients by 8 to 79 μV/K, while it gave another, Fe₂VAl, a false gap of about 1 eV. In later tests with the DFT code on ScAs and WSi₂, whose bands overlap by over 1 eV, it had the right signs, and missed their small coefficients by up to 7 μV/K. Our only test on a doped crystal whose bands overlap by over 0.1 eV in r²SCAN was Cu₃SbSe₄, which is really a semiconductor, and there it missed measured coefficients by up to 370 μV/K."}, "notes": ["Each mass is that of one parabolic band with as many electrons and the same conductivity or Seebeck coefficient. Those are of the electrons alone, and count the undoped crystal's own among them.", "The values without an axis are for grains of all orientations side by side.", "While one sign of carrier conducts, the coefficient depends on how the relaxation time changes with energy, and not on its length. The second set of values has scattering in proportion to the density of states, which in doped crystals missed measurements by more, nearly always falling short, and sometimes had the wrong sign. Among undoped semimetals it had the measured sign in CoSi, NbP, NbAs, TaAs and ScAs, but on r²SCAN's bands not in Fe₂VAl.", "Doping only moves the Fermi level in the static crystal's bands, which is crude at 10²¹ per cm³. Phonon drag and polarons are left out, and whether the crystal can be so doped or so heated isn't calculated."], "caution": "Some of these results are doubtful; see the notes after them.", "structure": {"cell": {"a": 5.69, "c": 3.902}, "sites": [["Sr", "1a", 0, 0, 0], ["Pt", "3g", 0.5, 0, 0.5], ["Al", "2c", "1/3", "2/3", 0]], "relaxed_in": "r²SCAN", "starting_structure": "a measured one from the Crystallography Open Database"}, "values": {"net_doping_per_cm3": [1e+18, 1e+19, 1e+20, 1e+21], "seebeck_coefficient_microvolt_per_K": {"300 K": [2, 2, 1, -5], "600 K": [0, 0, 0, -6], "900 K": [-2, -2, -3, -7]}, "seebeck_coefficient_with_scattering_by_density_of_states_microvolt_per_K": {"300 K": [2, 2, 4, 13], "600 K": [4, 4, 4, 5], "900 K": [0, 0, 0, -1]}, "seebeck_coefficient_by_axis_microvolt_per_K": {"a": {"300 K": [3, 3, 2, -12], "600 K": [1, 1, 0, -12], "900 K": [-1, -1, -2, -11]}, "c": {"300 K": [1, 1, 1, -3], "600 K": [0, 0, 0, -4], "900 K": [-3, -3, -3, -6]}}, "conductivity_over_relaxation_time_1e18_per_ohm_m_s": {"300 K": [590, 590, 590, 600], "600 K": [610, 610, 610, 610], "900 K": [620, 620, 620, 630]}, "conductivity_over_relaxation_time_by_axis_1e18_per_ohm_m_s": {"a": {"300 K": [180, 180, 180, 180], "600 K": [190, 190, 190, 190], "900 K": [200, 200, 200, 200]}, "c": {"300 K": [1400, 1400, 1400, 1400], "600 K": [1400, 1400, 1400, 1500], "900 K": [1500, 1500, 1500, 1500]}}, "undoped_seebeck_coefficient_microvolt_per_K": {"300 K": 2, "600 K": 0, "900 K": -2}, "undoped_seebeck_coefficient_with_scattering_by_density_of_states_microvolt_per_K": {"300 K": 2, "600 K": 4, "900 K": 0}, "undoped_seebeck_coefficient_by_axis_microvolt_per_K": {"a": {"300 K": 3, "600 K": 1, "900 K": -1}, "c": {"300 K": 1, "600 K": 0, "900 K": -3}}, "undoped_conductivity_over_relaxation_time_1e18_per_ohm_m_s": {"300 K": 590, "600 K": 610, "900 K": 620}, "undoped_conductivity_over_relaxation_time_by_axis_1e18_per_ohm_m_s": {"a": {"300 K": 180, "600 K": 190, "900 K": 200}, "c": {"300 K": 1400, "600 K": 1400, "900 K": 1500}}, "undoped_carriers_of_each_sign_per_cm3": {"300 K": 7.2e+21, "600 K": 7.3e+21, "900 K": 7.4e+21}, "fermi_level_above_the_conduction_band_bottom_eV": {"300 K": [1.29, 1.29, 1.3, 1.36], "600 K": [1.29, 1.29, 1.29, 1.36], "900 K": [1.29, 1.29, 1.29, 1.35]}, "conductivity_mass_in_electron_masses": {"300 K": [0.69, 0.69, 0.69, 0.68], "600 K": [0.68, 0.68, 0.68, 0.68], "900 K": [0.67, 0.67, 0.67, 0.67]}, "seebeck_mass_in_electron_masses": {"300 K": [1.0, 1.0, 1.0, 1.7], "600 K": [1.1, 1.1, 1.1, 1.4], "900 K": [1.0, 1.0, 1.1, 1.2]}, "highest_power_factor_over_relaxation_time_1e10_W_per_m_K2_s": {"300 K": 1.4, "600 K": 1.9, "900 K": 2.8}, "doping_at_that_power_factor_per_cm3": {"300 K": 1e+21, "600 K": 1e+21, "900 K": 1e+21}, "seebeck_coefficient_at_that_power_factor_microvolt_per_K": {"300 K": -5, "600 K": -6, "900 K": -7}, "overlap_of_these_bands_eV": 3.28}, "ground_state": {"method": "r²SCAN", "program": "dft", "energy_above_hull_meV_per_atom": 0, "magnetic_order": "none"}, "notes_on_the_results": {"notes": ["The bands are r²SCAN's, corrected by a fit to HSE06's own levels at 54 k-points. Near the edges the fit misses a point that is left out of it by about 7 meV, on average.", "The bands have an overlap of 3.28 eV, against an overlap of 2.81 eV in r²SCAN with spin–orbit coupling. A narrow gap or an overlap can change much with the method, and these results with it.", "Within 0.3 eV of their bottom, the conduction bands have minima at a point near k = (0.21, 0, 0.5) (6 valleys) and at a point near k = (0.33, 0.33, 0.42) (4 valleys, 0.07 eV higher). Here k is in the reciprocal axes of the conventional cell. Valleys with a barrier of under 15 meV between them count as one.", "BoltzTraP2 interpolated the bands from 773 k-points that symmetry leaves distinct, and misses further points in and around the overlap by about 10 meV.", "If the real crystal has a gap, even HSE06 may leave it too narrow or closed, since the structure was relaxed without one, which can move the bonds that set it.", "The undoped crystal's own electrons and holes change the coefficient by 10 μV/K or more up to 10²¹ per cm³ at 300 K, up to 10²¹ at 600 K and up to 10²¹ at 900 K, and the second set's often at heavier doping and lower temperature too. Those values, of which some even have their sign reversed, hang on the overlap, and on giving electrons and holes the same relaxation time.", "The undoped values hang on the overlap, and the coefficient above all on the assumption that electrons and holes have the same relaxation time.", "The highest power factor is sought among the dopings of 10¹⁷ to 10²¹ per cm³ that give the coefficient the carriers' own sign, and leave the Fermi level within 0.5 eV of the overlap. At 300, 600 and 900 K it is still rising at one of those limits. At 300, 600 and 900 K its coefficient is under 100 μV/K in size, so the carriers' own conduction of heat would leave a poor thermoelectric."]}, "run_times": {"this_property": ["r²SCAN+SOC single point with band energies, 10 runs (6 atoms, 704 k-points): from 8 s (bands at 12 k-points) to 21 s (bands at 132 k-points) on 16 vCPUs (AMD EPYC), summing to 2.5 min.", "Gaussian-process model of a hybrid's correction to the bands, 4 runs: 1 to 2 s each on 4 vCPUs (AMD EPYC), summing to 7 s.", "HSE06+SOC single point with band energies, 3 runs (6 atoms, 80 k-points, light settings): from 2.8 min (bands at 12 k-points) to 4.5 min (bands at 18 k-points) on 16 vCPUs (AMD EPYC), summing to 11 min.", "BoltzTraP2, band interpolation and Boltzmann transport (6 atoms, 10 bands, 773 irreducible k-points): 53 s on 4 vCPUs (AMD EPYC).", "BoltzTraP2, band interpolation and search for valleys (6 atoms, 10 bands, 773 irreducible k-points): 40 s on 4 vCPUs (AMD EPYC).", "Together these used 3.7 vCPU-hours."]}}